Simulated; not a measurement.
{"formula": "NbFe2Pt3", "space_group": "P4/mmm", "property": "electric field gradients and quadrupole couplings", "method": {"name": "r²SCAN", "program": "dft", "known_error": "These runs use the DFT code's usual PAW data, as the ground state did."}, "notes": ["The gradients are for atoms at rest. Vzz is the tensor's principal value of largest size. A coupling is the size of eQVzz/h, for the isotope's tabulated quadrupole moment Q (Stone, IAEA, INDC(NDS)-0833, 2021). A site's number counts its element's sites in the structure's order.", "Spin–orbit coupling is left out, which can move the gradients at and beside Pt. In our tests it moved some heavy elements' by next to nothing, and Bi's in Bi₂Se₃ by over half.", "The gradients are those of the magnetic state, whose order, uneven filling of the orbitals or slight distortion can give a site a gradient or an asymmetry that the structure's symmetry forbids. Where it makes a site's atoms differ, the largest is given. An NQR line leaves out the hyperfine field of that order, which would split it.", "The remaining notes are on the crystal's structure and ground state.", "r²SCAN puts the magnetic metals Cr, Fe and Co too low in energy beside many of their compounds, so one that has been made can seem unstable, most of all where that element is among its competing phases.", "r²SCAN can give a metal moments that are too large, or that the real one lacks, and can choose the wrong order."], "caution": "Some of these results are doubtful; see the notes after them.", "structure": {"cell": {"a": 2.774, "c": 11.44}, "sites": [["Nb", "1a", 0, 0, 0], ["Fe", "2g", 0, 0, 0.3406], ["Pt", "1d", 0.5, 0.5, 0.5], ["Pt", "2h", 0.5, 0.5, 0.1778]], "relaxed_in": "r²SCAN", "starting_structure": "a calculated one from the Alexandria database"}, "values": {"sites": {"Nb": {"Vzz_1e21_V_per_m2": -0.85, "asymmetry": 0.0, "isotope": "93Nb", "quadrupole_coupling_size_MHz": 6.61, "highest_NQR_line_MHz": 1.1}, "Fe": {"Vzz_1e21_V_per_m2": 3.99, "asymmetry": 0.0}, "Pt1": {"Vzz_1e21_V_per_m2": 8.98, "asymmetry": 0.0, "Vzz_axis": "along c"}, "Pt2": {"Vzz_1e21_V_per_m2": -0.4, "asymmetry": 0.0, "Vzz_axis": "along c"}}}, "ground_state": {"method": "r²SCAN", "program": "dft", "energy_above_hull_meV_per_atom": 50, "magnetic_order": "antiferromagnetic"}, "notes_on_the_results": {"notes": ["At Pt2, a coarser mesh of k-points changes the gradient by 17%.", "By Löwdin's projections in the DFT code, Pt1's d orbitals hold 9.06 electrons, and dxy + dx²−y² − (dxz + dyz)/2 − dz² is −0.04, with z along the axis of Vzz; Pt2's d orbitals hold 8.93 electrons, and dxy + dx²−y² − (dxz + dyz)/2 − dz² is −0.01, with z along the axis of Vzz. These counts move charge from anions to cations, so they compare only between sites with like neighbours, and to about 0.03 electron. A positive imbalance makes Vzz more positive, but uneven p orbitals, which aren't counted, often outweigh it.", "The gradient at Pt1 and Pt2 is what is left of large parts that cancel.", "At Nb and Fe, a coarser mesh of k-points may change the gradient by up to a quarter, or by 0.04 × 10²¹ V/m² where it is small.", "We haven't compared a gradient at Pt1 and Pt2 with measurement, so the known error doesn't cover it."]}, "run_times": {"this_property": ["r²SCAN single point with electric field gradients (6 atoms, 4,410 k-points, spin-polarised): 5.3 min on 4 vCPUs (Intel Xeon).", "r²SCAN single point with electric field gradients on a coarser k-mesh as a check (6 atoms, 2,048 k-points, spin-polarised): 2.0 min on 4 vCPUs (Intel Xeon).", "r²SCAN single point (6 atoms, 972 k-points, spin-polarised): 2.4 min on 4 vCPUs (Intel Xeon).", "Together these used 39 vCPU-minutes."]}}